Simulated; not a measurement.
{"formula": "Ca3Co3N5", "space_group": "P-1", "property": "altermagnetism and spin splitting", "method": {"name": "r²SCAN", "program": "dft", "known_error": "Its classing of a given order agreed with a second analysis for all 137 antiferromagnets in our tests, so it is as sure as the calculated order and structure."}, "notes": ["The remaining notes are on the crystal's structure and ground state.", "r²SCAN can give a metal moments that are too large, or that the real one lacks, and can choose the wrong order."], "caution": "The crystal's structure or ground state is in some doubt; see the notes after the results.", "structure": {"cell": {"a": 5.589, "b": 6.744, "c": 8.273, "alpha": 107.87, "beta": 105.34, "gamma": 94.85}, "sites": [["Ca", "2i", 0.1606, 0.3698, 0.3735], ["Ca", "2i", 0.1547, 0.1689, 0.6992], ["Ca", "2i", 0.3147, 0.9106, 0.1082], ["Co", "2i", 0.1942, 0.4457, 0.0645], ["Co", "2i", 0.3901, 0.6236, 0.7909], ["Co", "2i", 0.4108, 0.8219, 0.4709], ["N", "2i", 0.1232, 0.5589, 0.8766], ["N", "2i", 0.25, 0.0341, 0.4012], ["N", "2i", 0.2588, 0.7205, 0.6052], ["N", "2i", 0.3267, 0.1955, 0.005], ["N", "2i", 0.4427, 0.6127, 0.2783]], "relaxed_in": "r²SCAN", "starting_structure": "a calculated one from the Materials Project"}, "values": {"is_altermagnet": false, "largest_spin_moment_within_a_sphere_μB": 1.96}, "ground_state": {"method": "r²SCAN", "program": "dft", "energy_above_hull_meV_per_atom": 56, "magnetic_order": "antiferromagnetic"}, "notes_on_the_results": {"notes": ["In the calculated order, spins are opposed in all of the Co3–Co3 pairs at 2.37 Å and in none of the Co1–Co1 pairs at 2.43 Å. An element's sites are numbered as they come in the structure. The real crystal's pattern can be another.", "It isn't an altermagnet, since a translation takes one spin's atoms to the other's, which makes the two spins' bands the same at every k-point. None of the orders that were searched is one.", "The remaining notes are on the crystal's structure and ground state.", "Without a U, r²SCAN may turn an insulating nitride with moments into a metal: in our tests HSE06 opened a gap of over 0.3 eV in 12 of 40 such metals."]}}